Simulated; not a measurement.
{"formula": "EuRu4Sb12", "space_group": "Im-3", "property": "Bader charges", "method": {"name": "r²SCAN, with Bader's analysis of the density", "program": "our DFT code", "known_error": "In our tests on over 100 crystals, our DFT code's and VASP's mean charges of an element differed by 0.01 e in the median, and by about 0.3 e at most, in perchlorates, where our DFT code's match a calculation with all the electrons."}, "notes": ["A Bader charge is not an oxidation state: in a salt it's usually smaller, and in an alloy it also counts how the atoms share the space.", "Our own script averages the atoms' charges, and gives any maximum of the density on a bond between two like atoms of a non-metal or metalloid to those atoms.", "Electrons between the atoms, as in an electride, count as an atom's unless the density has a maximum there.", "The values leave out spin–orbit coupling.", "The remaining notes are on the crystal's structure and ground state.", "r²SCAN puts Eu's filled 4f levels too high, which narrows the gap of a compound of divalent Eu or closes it, and its volume can be 5% too small.", "r²SCAN can choose the wrong magnetic order in a metal."], "caution": "The crystal's structure or ground state is in some doubt; see the notes after the results.", "structure": {"cell": {"a": 9.341}, "sites": [["Eu", "2a", 0, 0, 0], ["Ru", "8c", 0.25, 0.25, 0.25], ["Sb", "24g", 0, 0.1581, 0.3421]], "relaxed_in": "r²SCAN", "starting_structure": "a calculated one from the Materials Project"}, "values": {"mean_charges_e": {"Eu": 1.41, "Ru": -0.53, "Sb": 0.06}, "mean_basin_volumes_Å3": {"Eu": 21.4, "Ru": 19.5, "Sb": 25.7}}, "ground_state": {"method": "r²SCAN", "program": "our DFT code", "energy_above_hull_meV_per_atom": 0, "magnetic_order": "ferromagnetic", "kind_of_order_is_decided_in_this_method": false}, "notes_on_the_results": {"notes": ["The remaining notes are on the crystal's structure and ground state.", "The magnetic order is undecided, since the lowest states are too close to rank with confidence."]}, "run_times": {"this_property": ["Our DFT code, r²SCAN single point with Bader charges (17 atoms, 6×6×6 k-mesh, spin-polarised): 42 s on 16 vCPUs (AMD EPYC)."]}}